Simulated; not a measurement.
{"formula": "YRuRhGa2", "space_group": "I-4m2", "property": "orbital make-up of the electronic states", "method": {"name": "r²SCAN, with Löwdin's projections of the states", "program": "our DFT code", "known_error": "In our tests on 61 crystals, our DFT code and VASP agreed within 0.05 eV on a centre and 1 point on a share nine times in ten, but another choice of orbitals often changes a share by 10 to 60% of itself, and typically moves a centre by 0.1 eV, or by 0.3 for an early metal's d and 0.7 for a metal's p."}, "notes": ["Our DFT code projects the states on free atoms' orbitals, made orthogonal by Löwdin's method, and our own script averages over energy, so counts and shares are approximate.", "A shell's centre is the mean energy of the middle 80% of its filled states, over all its element's atoms, and its marks are the means around their 10% and 90% points. Its count includes its share of the bonds, so a formally empty shell has one too.", "Energies are from the Fermi level, and states are counted down to −12 eV, or −17 for Y 4d, Ga 4s and Ga 4p. A shell may have gaps between its marks, so its centre is a mean and needn't be a level. Weight in a distant band can pull a mark far out, and the centre too.", "Densities of states are of both spins, and are converged to about 5%, except beside narrow peaks and in dips. Those at the Fermi level are averaged over about 0.1 eV, so beside a steep edge they take in its tail.", "The rest of the states lies in shells that aren't named, such as most elements' outer s, or in no orbital, as between the atoms. Most metals' empty p shells aren't projected on, so their neighbours' counts and shares take in part of that weight.", "The d shell of Y is wide enough to take in part of the neighbours' states, so its weight in the filled states and at the Fermi level can be too high."], "structure": {"cell": {"a": 4.34, "c": 9.439}, "sites": [["Y", "2a", 0, 0, 0], ["Ru", "2c", 0, 0.5, 0.25], ["Rh", "2d", 0, 0.5, 0.75], ["Ga", "4e", 0, 0, 0.3664]], "relaxed_in": "r²SCAN", "starting_structure": "a calculated one from the Alexandria database"}, "values": {"filled_shells": {"Y 4d": {"electrons_per_atom": 1.7, "centre_eV": -2.59, "lower_mark_eV": -6.6, "upper_mark_eV": -0.6}, "Ru 4d": {"electrons_per_atom": 7.5, "centre_eV": -1.92, "lower_mark_eV": -4.1, "upper_mark_eV": -0.7}, "Rh 4d": {"electrons_per_atom": 8.4, "centre_eV": -2.43, "lower_mark_eV": -4.2, "upper_mark_eV": -1.0}, "Ga 4s": {"electrons_per_atom": 1.1, "centre_eV": -6.99, "lower_mark_eV": -8.5, "upper_mark_eV": -3.2}, "Ga 4p": {"electrons_per_atom": 2.2, "centre_eV": -2.91, "lower_mark_eV": -5.8, "upper_mark_eV": -0.6}}, "states_at_the_fermi_level_per_eV_per_atom": 0.25, "mean_states_per_eV_per_atom_in_ranges_from_the_fermi_level": {"−1.5 to 0 eV": 0.87, "−0.3 to 0 eV": 0.27, "0 to 0.3 eV": 0.38, "0 to 1.5 eV": 0.51}, "shares_at_the_fermi_level_percent": {"Ga 4p": 40, "Ru 4d": 21, "Y 4d": 19, "Rh 4d": 11, "Ga 4s": 2, "the rest": 6}, "states_at_the_fermi_level_per_eV_per_atom_of_its_element": {"Y 4d": 0.24, "Ru 4d": 0.25, "Rh 4d": 0.13, "Ga 4s": 0.015, "Ga 4p": 0.25}}, "ground_state": {"method": "r²SCAN", "program": "our DFT code", "energy_above_hull_meV_per_atom": 24, "magnetic_order": "none"}, "notes_on_the_results": {"notes": ["Within 1.5 eV of the Fermi level the density of states, per eV and atom and averaged over about 0.1 eV, is highest (1.42) at −1.15 eV. Within 1.5 eV of the Fermi level it is lowest (0.23) at −0.05 eV."]}, "run_times": {"this_property": ["Our DFT code, r²SCAN single point with density of states (5 atoms, 9×9×9 k-mesh, 17×17×17 k-mesh for the density of states): 63 s on 4 vCPUs (AMD EPYC)."]}}